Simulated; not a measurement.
{"material": "amorphous Sb₃₈As₁₅Se₄₇", "family": "selector and phase-change alloys", "design": {"base": "Se", "second": "As", "second_percent": 15, "third": "Sb", "third_percent": 38, "fourth": null, "fourth_percent": 0}, "nominal_atomic_percent": {"As": 15.0, "Sb": 38.0, "Se": 47.0}, "method": "One cell of this glass, which learned potentials quenched from the melt and DFT then relaxed. One cell's values scatter about the glass's. The melts were cooled under a load, which was chosen to bring six trial glasses near their measured densities. So fast a quench leaves more disorder than a real glass has, and the composition may really crystallise or unmix. VASP then calculated the cells in r²SCAN+rVV10 at one k-point, without spin. A cell counts as relaxed if no force is over 0.15 eV/Å. A learned potential proposes how the ions follow a strain or a field, and directions in which it slides are pinned. That can leave one cell's modulus a fifth too high. The moduli are Voigt's averages, an upper bound. Neighbours are counted within 0.4 Å of the sum of their covalent radii but not across four-membered rings, and their means are over the atoms. The mean bond length averages each kind of bond's median. The formation energy is from the elements' crystals and molecules, whose runs had their own cutoff and k-meshes, with no correction. The electrons' responses are plain r²SCAN's. The spectrum is of independent electrons on a finer mesh, with the empty bands raised by HSE06's shift. Tauc's line is fitted where α is 100,000 to 400,000 per cm. The index is at 1550 nm, from that spectrum alone. The index leaves out the defects' absorption, below the Tauc gap or under 0.25 eV in r²SCAN. A nearly gapless cell's index can be a fifth from the others'.", "check_against_measurements": {"summary": "Against measurements on chalcogenide films and glasses, this method's mean error, and its root-mean-square error in a change, were: density 3% low and 4% (32 cases, and 1 with no value); Young's modulus 14% low and 20% (32 cases); index 7% high and 11% (18 cases); dielectric constant κ 4% high and 24% (8 cases, and 2 with no value); Tauc gap 22% low and 29% (27 cases). Over amorphous materials of all sorts, they were 1% high and 2% for 50 bond lengths, and 1% high and 13% for 53 coordination numbers. Between like materials the Tauc gap did no better than predicting no change. There were too few cases to judge dielectric constant κ. No formation energy or thermal conductivity was compared.", "properties": {"density": {"bar": "met", "least_change_taken_as_resolved": "10%"}, "Young's modulus": {"bar": "missed, with an error in a change of 20%, against a bar of 13% and 44% for predicting no change", "least_change_taken_as_resolved": "22%"}, "refractive index": {"bar": "missed, with an error in a change of 11%, against a bar of 3.5% and 22% for predicting no change", "least_change_taken_as_resolved": "13%"}, "mean bond length": {"bar": "missed, with an error in a change of 2.7% among films, against a bar of 2% and 22% for predicting no change", "least_change_taken_as_resolved": "4%"}, "mean coordination number": {"bar": "missed, with an error in a change of 13% (15% among films), against a bar of 10% and 69% for predicting no change", "least_change_taken_as_resolved": "17%"}}, "failed": {"Tauc gap, between like materials": "an error in a change of 29%, against a bar of 9% and 24% for predicting no change"}}, "atoms_in_the_cell": {"As": 15, "Sb": 39, "Se": 48}, "density_g_per_cm3": 5.169, "youngs_modulus_gpa": 21.337, "mean_coordination": 2.588, "mean_bond_length_angstrom": 2.64, "formation_energy_ev_per_atom": -0.1, "static_dielectric_constant": 22.533, "refractive_index": 3.558, "tauc_gap_ev": 1.103, "bulk_modulus_gpa": 16.47, "shear_modulus_gpa": 8.308, "electronic_dielectric_constant": 11.692, "hse06_gap_between_levels_at_gamma_ev": 1.218, "failures": [], "structure_from_the_learned_potential": {"cubic_cell_side_angstrom": 14.463, "positions_angstrom": {"As": [[4.517, 11.426, 6.958], [3.057, 9.644, 6.168], [1.027, 3.653, 2.85], [1.272, 14.143, 0.276], [13.5, 14.348, 13.686], [10.992, 7.528, 2.303], [6.244, 10.68, 11.725], [10.026, 0.165, 0.831], [3.001, 10.475, 12.627], [10.218, 1.677, 13.349], [14.363, 11.578, 12.273], [0.902, 9.361, 11.952], [1.058, 3.367, 0.378], [8.551, 3.671, 7.891], [3.99, 8.627, 13.905]], "Sb": [[10.495, 5.27, 8.671], [6.641, 3.821, 4.844], [7.712, 2.55, 10.2], [3.323, 2.861, 6.305], [3.401, 7.28, 7.643], [1.507, 9.813, 9.331], [7.114, 4.289, 14.218], [10.865, 7.843, 12.722], [10.194, 4.305, 2.966], [3.438, 2.02, 0.315], [9.868, 8.244, 8.251], [1.96, 5.901, 14.425], [0.857, 9.065, 3.518], [5.051, 1.65, 9.31], [12.095, 13.202, 7.472], [10.927, 1.317, 9.978], [8.784, 10.688, 10.883], [12.0, 10.028, 1.651], [12.986, 2.494, 14.286], [12.803, 2.981, 5.907], [9.905, 11.17, 4.813], [4.746, 8.49, 4.496], [0.884, 11.946, 6.043], [11.833, 7.837, 4.861], [1.243, 0.814, 11.476], [6.299, 10.022, 14.326], [5.127, 13.078, 12.299], [13.09, 5.517, 11.363], [7.961, 13.733, 8.483], [8.442, 8.335, 2.537], [12.253, 11.139, 10.638], [2.352, 11.612, 0.525], [4.606, 7.039, 11.819], [1.049, 4.021, 8.997], [8.561, 0.029, 3.434], [7.525, 0.476, 12.766], [5.031, 12.697, 4.63], [0.437, 14.364, 2.873], [6.805, 5.575, 7.16]], "Se": [[8.366, 11.156, 8.325], [8.515, 13.065, 14.289], [11.291, 10.271, 13.557], [12.901, 6.373, 13.771], [2.319, 1.646, 3.44], [1.562, 12.68, 10.873], [10.835, 13.509, 4.258], [3.568, 1.85, 12.132], [13.572, 2.96, 11.803], [4.165, 4.629, 0.606], [2.241, 5.909, 11.827], [1.978, 12.387, 3.67], [14.139, 6.876, 4.244], [1.346, 1.424, 8.929], [4.128, 4.598, 4.569], [0.932, 7.419, 8.388], [12.215, 8.408, 10.541], [11.111, 4.987, 5.493], [6.723, 4.463, 11.599], [5.683, 1.636, 6.751], [12.534, 10.463, 4.638], [0.608, 4.317, 6.377], [4.42, 8.596, 9.683], [9.749, 3.781, 14.355], [8.347, 7.465, 6.252], [2.778, 13.025, 7.441], [3.662, 4.377, 8.542], [7.768, 5.314, 2.898], [10.428, 0.795, 7.438], [12.878, 14.022, 9.861], [5.494, 13.494, 9.486], [13.275, 2.813, 3.1], [12.438, 3.487, 8.657], [6.534, 1.855, 0.477], [0.01, 9.166, 1.071], [9.241, 13.644, 10.815], [5.474, 10.598, 3.189], [13.582, 10.651, 8.413], [14.039, 14.254, 6.136], [9.143, 10.954, 2.344], [12.134, 13.43, 1.0], [7.969, 7.923, 14.458], [2.926, 7.611, 2.877], [10.468, 5.038, 11.236], [8.281, 8.07, 10.241], [9.606, 2.204, 4.467], [7.53, 13.058, 5.498], [4.661, 12.835, 0.537]]}}, "structure_relaxed_by_dft": {"cubic_cell_side_angstrom": 14.587, "positions_angstrom": {"As": [[4.588, 11.565, 6.921], [3.09, 9.767, 6.143], [1.078, 3.716, 2.872], [1.305, 14.2, 0.282], [13.646, 14.297, 13.812], [11.069, 7.627, 2.144], [6.179, 10.757, 11.757], [10.121, 0.13, 0.772], [2.947, 10.503, 12.688], [10.468, 1.67, 13.448], [14.419, 11.668, 12.309], [0.809, 9.415, 12.014], [1.016, 3.471, 0.367], [8.52, 3.823, 8.049], [3.991, 8.649, 13.938]], "Sb": [[10.424, 5.364, 9.013], [6.747, 4.018, 5.066], [7.841, 2.595, 10.372], [3.443, 2.885, 6.397], [3.38, 7.444, 7.637], [1.427, 9.939, 9.4], [7.238, 4.171, 14.402], [11.084, 7.903, 12.95], [10.282, 4.218, 3.137], [3.431, 2.26, 0.303], [10.068, 8.253, 8.44], [1.982, 5.998, 14.579], [0.827, 9.093, 3.521], [5.217, 1.627, 9.399], [12.146, 13.403, 7.422], [11.072, 1.197, 10.108], [8.743, 10.743, 11.03], [12.115, 10.134, 1.631], [13.051, 2.276, 14.447], [13.024, 3.127, 6.005], [9.971, 11.168, 4.784], [4.765, 8.552, 4.483], [0.909, 12.121, 6.088], [11.855, 7.9, 4.747], [1.234, 0.818, 11.625], [6.265, 10.094, 14.358], [5.115, 13.201, 12.421], [13.191, 5.469, 11.54], [8.117, 13.718, 8.432], [8.524, 8.465, 2.431], [12.33, 11.245, 10.64], [2.349, 11.637, 0.51], [4.534, 7.069, 11.805], [1.207, 4.083, 9.127], [8.699, 14.539, 3.479], [7.448, 0.406, 12.904], [5.057, 12.766, 4.531], [0.469, 14.528, 2.877], [6.813, 5.829, 7.393]], "Se": [[8.328, 11.11, 8.455], [8.626, 13.144, 14.279], [11.462, 10.37, 13.673], [13.107, 6.373, 13.945], [2.346, 1.693, 3.439], [1.519, 12.808, 10.935], [10.94, 13.518, 4.357], [3.556, 1.881, 12.244], [13.681, 2.914, 12.003], [4.293, 4.802, 0.463], [2.096, 6.097, 11.942], [2.004, 12.572, 3.722], [14.177, 6.917, 4.211], [1.29, 1.482, 9.077], [4.233, 4.599, 4.602], [0.911, 7.555, 8.407], [12.35, 8.42, 10.697], [11.201, 5.009, 5.525], [6.709, 4.411, 11.822], [5.897, 1.763, 6.851], [12.6, 10.486, 4.658], [0.781, 4.377, 6.504], [4.338, 8.723, 9.728], [9.849, 3.687, 14.523], [8.493, 7.524, 6.418], [2.846, 13.127, 7.52], [3.777, 4.416, 8.612], [7.949, 5.433, 3.115], [10.67, 1.018, 7.522], [13.011, 14.029, 9.852], [5.702, 13.63, 9.45], [13.465, 2.863, 3.244], [12.54, 4.052, 8.656], [6.569, 1.756, 0.509], [0.01, 9.259, 1.056], [9.335, 13.826, 10.803], [5.424, 10.647, 3.091], [13.617, 10.714, 8.449], [14.195, 14.405, 6.198], [9.251, 11.074, 2.283], [12.212, 13.559, 1.073], [7.965, 8.04, 14.492], [2.895, 7.587, 2.958], [10.533, 5.076, 11.54], [8.403, 8.14, 10.416], [9.674, 2.107, 4.612], [7.575, 13.067, 5.447], [4.661, 12.927, 0.452]]}}, "run_times": ["melt and quench on a learned NEP in LAMMPS, and an anneal on PET-MAD-S 1.6, 6 runs (98 to 102 atoms): 772 to 1,103 s each on 4 vCPUs (AMD EPYC, Intel Xeon).", "r²SCAN+rVV10 relaxation in VASP, 6 runs (98 to 102 atoms): 483 to 1,266 s each on 16 vCPUs (AMD EPYC, Intel Xeon).", "r²SCAN response to a field in VASP, 4 runs (98 to 102 atoms): 2,138 to 6,138 s each on 16 vCPUs (AMD EPYC).", "r²SCAN+rVV10 force constants in VASP, 4 runs (98 to 102 atoms): 521 to 818 s each on 16 vCPUs (AMD EPYC).", "r²SCAN+rVV10 elastic constants in VASP, 6 runs (98 to 102 atoms): 775 to 1,458 s each on 16 vCPUs (AMD EPYC).", "HSE06 levels in VASP, 4 runs (98 to 102 atoms): 206 to 224 s each on 16 vCPUs (AMD EPYC).", "r²SCAN optical spectrum in VASP, 4 runs (98 to 102 atoms): 557 to 622 s each on 16 vCPUs (AMD EPYC)."]}